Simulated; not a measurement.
{"formula": "Ba5As2O2", "space_group": "Ima2", "property": "relaxed structure and formation energy", "method": {"name": "r²SCAN+rVV10", "program": "dft", "known_error": "On compounds with a large volume per atom in our tests, it missed measured formation enthalpies by 0.06 eV per atom and volumes by 1.7% on average. Its competing phases and elements may have used any of our builds. Put on one zero, their energies agreed within 0.13 meV per atom in nine of ten, but about one magnetic run in fifty ended in another state."}, "notes": ["A learned potential took the relaxation's first steps, and DFT finished it. No distortion of lower symmetry was looked for, except any that an order of spins or orbitals brings, so the crystal may be unstable against one.", "The hull is built from a list of measured and predicted phases of these elements, in the same method. Most of those were relaxed by a learned potential and then loosely by DFT, which in a few left the potential's cell as it was.", "A label such as Ba1 counts that element's sites, in the structure's order.", "The formation energy is relative to bcc Ba, grey As and O₂ molecules.", "Our list of phases has no other structure of this formula, so none was compared.", "The gap in r²SCAN+rVV10 is typically 20 to 30% too narrow, by our tests."], "values": {"formation_energy_eV_per_atom": -2.013, "energy_above_hull_meV_per_atom": 21, "cohesive_energy_eV_per_atom": 4.56, "band_gap_eV": 1.33, "gap_is_direct": false, "least_direct_gap_eV": 1.41, "density_g_per_cm3": 5.05, "volume_Å3_per_atom": 31.74, "magnetic_order": "none", "dimensions_of_bonding": 3, "is_polar": true, "nearest_neighbours_Å": {"Ba–O": 2.5, "Ba–As": 3.24}, "neighbours": {"Ba1": "2 O at 2.55 and 2.58 Å (124° apart) and 2 As at 3.24 Å [BaO₂As₂, with angles of 100, 102, 124 and 131°]", "Ba2": "2 O at 2.62 Å (170° apart) and 4 As at 3.39 to 3.57 Å [BaO₂As₄ octahedron, angles 82 to 105°]", "Ba3": "2 O at 2.50 and 2.99 Å (148° apart), 3 As (1 at 3.32, 1 at 3.47 and 1 at 3.94 Å) and 6 Ba at 3.89 to 4.06 Å [1 more As at 4.33 Å]", "As": "8 Ba at 3.24 to 3.94 Å", "O1": "6 Ba (4 at 2.62 and 2 at 2.99 Å)", "O2": "4 Ba (2 at 2.50, 1 at 2.55 and 1 at 2.58 Å)"}, "shortest_distances_of_other_pairs_Å": {"Ba–Ba": 3.63}, "lowest_mixture_of_other_formulas": [{"formula": "Ba4As2O", "space_group": "I4mm", "share_of_atoms": 0.778, "formation_energy_eV_per_atom": -1.807, "structure_is_by_analogy": true}, {"formula": "BaO", "space_group": "Fm-3m", "share_of_atoms": 0.222, "formation_energy_eV_per_atom": -2.831, "structure_is_from": "the Materials Project"}], "energy_above_that_mixture_meV_per_atom": 21}, "structure": {"cell": {"a": 20.949, "b": 7.514, "c": 7.258}, "sites": [["Ba", "4b", 0.25, 0.1224, 0], ["Ba", "8c", 0.0109, 0.2456, 0.1398], ["Ba", "8c", 0.1413, 0.5526, 0.9161], ["As", "8c", 0.1092, 0.5158, 0.3832], ["O", "4a", 0, 0, 0.3949], ["O", "4b", 0.25, 0.0694, 0.3518]], "relaxed_in": "r²SCAN+rVV10", "before_relaxation": {"source": "a calculated one from the Open Quantum Materials Database", "space_group": "Ima2", "cell": {"a": 20.998, "b": 7.647, "c": 7.351}, "sites": [["Ba", "4b", 0.25, 0.1222, 0], ["Ba", "8c", 0.0121, 0.2459, 0.1435], ["Ba", "8c", 0.1418, 0.5586, 0.9211], ["As", "8c", 0.1089, 0.519, 0.3844], ["O", "4a", 0, 0, 0.3975], ["O", "4b", 0.25, 0.0713, 0.3518]]}}, "notes_on_the_results": {"notes": ["Through its 2 As and 2 O, Ba1 shares edges with 2 Ba, and corners with 16 Ba (Ba–O/As–Ba 96 to 159°). Through its 4 As and 2 O, Ba2 shares faces with 6 Ba, edges with 4 Ba, and corners with 12 Ba (Ba–As/O–Ba 103 to 178°). Through its 3 As and 2 O, Ba3 shares faces with 2 Ba, edges with 5 Ba, and corners with 13 Ba (Ba–O/As–Ba 96 to 174°).", "The relaxed crystal is itself among the listed phases, one from OQMD.", "No moments survive from a start with parallel spins.", "The band gap is indirect, from a point near k = (0, 0.09, 0.22) to Γ. At their nearest, the two edges' k-points lie 0.21 Å⁻¹ apart. The least direct gap lies at Γ. Here k is in the reciprocal axes of the conventional cell."]}, "run_times": {"relaxation_and_ground_state": ["The learned potential PET-MAD, first guess at the structure, which DFT may not use (18 atoms): 12 s on 4 vCPUs (AMD EPYC).", "r²SCAN+rVV10 single point (18 atoms, 24 k-points, spin-polarised): 49 s on 4 vCPUs (AMD EPYC).", "r²SCAN+rVV10 single point (18 atoms, 75 k-points): 14 s on 16 vCPUs (AMD EPYC).", "r²SCAN+rVV10 relaxation (18 atoms, 24 k-points, 5 steps): 25 s on 16 vCPUs (AMD EPYC).", "r²SCAN+rVV10 single point with band energies, 3 runs (18 atoms, 24 k-points): from 14 s (bands at 23 k-points) to 22 s (bands at 46 k-points) on 16 vCPUs (AMD EPYC), summing to 54 s.", "Together these used 29 vCPU-minutes."]}}